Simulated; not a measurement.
{"formula": "VB2", "space_group": "P6/mmm", "property": "the elastic constants, and the bulk, shear and Young's moduli, in a hybrid", "method": {"name": "small strains in a hybrid, starting from the crystal as relaxed in r²SCAN0", "program": "dft", "run_in": "r²SCAN0", "as_run": ["The DFT code strained the relaxed crystal in r²SCAN0. Its stresses are corrected for a coarse k-mesh by runs of r²SCAN. r²SCAN has next to no gap there, so that correction is rough. With unscreened exchange a metal's shear constants may be further off."], "in_general": "The crystal is strained slightly along each independent direction, in the hybrid that relaxed it and its own magnetic order. Each cell's atoms are relaxed on a coarse k-mesh, and r²SCAN's change of stress on a fine one corrects for that, except in a magnetic or correlated insulator, or where a strain nearly closes r²SCAN's gap. The moduli are Hill's means at 0 K. The DFT code relaxes the crystal and each strained cell's atoms, and gives the stresses. Our own scripts combine them and fit the constants."}, "caution": "Some of these results are doubtful; see the notes after them.", "structure": {"cell": {"a": 2.972, "c": 2.962}, "sites": [["V", "1a", 0, 0, 0], ["B", "2d", "1/3", "2/3", 0.5]], "relaxed_in": "r²SCAN0", "starting_structure": "a measured one from the Crystallography Open Database"}, "values": {"bulk_modulus_in_GPa": 325, "shear_modulus_in_GPa": 287, "Young's_modulus_in_GPa": 666}, "notes_on_the_results": {"notes": ["The DFT code strained the relaxed crystal in r²SCAN0. Its stresses are corrected for a coarse k-mesh by runs of r²SCAN. r²SCAN has next to no gap there, so that correction is rough. With unscreened exchange a metal's shear constants may be further off.", "Elastic constants in GPa (atoms relaxed under strains of about 2%, x along a and y in the plane of a and b): C₁₁ = 787, C₁₂ = 138, C₁₃ = 121, C₃₃ = 612, C₄₄ = 260.", "A polycrystal, by Hill's mean: bulk modulus 325 GPa, shear modulus 287 GPa, Young's modulus 666 GPa, Poisson's ratio 0.16.", "With 1,911 k-points on the coarse mesh in place of 1,331, the bulk and shear moduli are 325 and 286 GPa, and single strains' stiffnesses move by up to 2%.", "Held at the hybrid's lattice and not its own, and with its atoms relaxed, r²SCAN gives a bulk modulus of 328 GPa and a shear modulus of 276 GPa."], "on_the_method": {"caveats": ["With 1,911 k-points on the coarse mesh in place of 1,331, the bulk and shear moduli are 325 and 286 GPa, and single strains' stiffnesses move by up to 2%."]}}, "run_times": {"this_calculation": ["r²SCAN relaxation in a fixed cell for the elastic constants, 5 runs (3 atoms, 25×25×25 k-mesh): from 3 s (1 step) to 47 s (3 steps) on 16 vCPUs, summing to 82 s.", "r²SCAN0 relaxation in a fixed cell for the elastic constants, 4 runs (3 atoms, 11×11×11 k-mesh): from 60 s (1 step) to 4.8 min (3 steps) on 16 vCPUs, summing to 10 min.", "r²SCAN single point for the elastic constants, 10 runs (3 atoms): from 1 s (1,911 k-points) to 7 s (25×25×25 k-mesh) on 4 vCPUs (Intel Xeon), summing to 35 s.", "r²SCAN single point for the elastic constants, 2 runs (3 atoms, 25×25×25 k-mesh): 9 to 14 s each on 16 vCPUs (Intel Xeon).", "r²SCAN0 single point for the elastic constants, 4 runs (3 atoms, 1,911 k-points): 54 s to 3.0 min each on 16 vCPUs, summing to 7.5 min.", "Together these used 5.2 vCPU-hours."]}}